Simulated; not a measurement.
{"formula": "Mg3PtN", "space_group": "Pm-3m", "property": "optical response and colour of a metal", "method": {"name": "r²SCAN", "program": "dft", "known_error": "In our tests on 21 metals, its reflectance near 633 nm missed the measured one by 4 percentage points in the median, but by 19 to 28 in copper, TiN and AuAl₂, and in an earlier test by 38 in VN."}, "notes": ["The spectrum is that of independent particles, without local fields or spin–orbit coupling. The free electrons' damping isn't calculated, but taken as 0.1 eV. The transitions between bands are smeared by 0.1 eV, and their lifetimes, which would smooth peaks and dips, are left out.", "A reflectance is a flat surface's at normal incidence, and the colour is that of its mirror reflection in daylight. They and ε are means over polarisations. The film is free-standing and has that mean ε, and the sunlight is AM1.5G. The sphere is far smaller than the wavelength, and a value for a range is a mean over photon energy. The dip is the lowest clear local minimum from 390 to 750 nm, and its place is only rough.", "The lowest plasmon is taken as the first energy at which ε₁ rises through zero with an ε₂ under 2, or under 5 if that zero is sharp. The strongest peak of energy loss can lie far higher."], "structure": {"cell": {"a": 4.166}, "sites": [["Mg", "3c", 0, 0.5, 0.5], ["Pt", "1a", 0, 0, 0], ["N", "1b", 0.5, 0.5, 0.5]], "relaxed_in": "r²SCAN", "starting_structure": "a calculated one from the Open Quantum Materials Database"}, "values": {"unscreened_plasma_energy_of_free_electrons_eV": 5.31, "lowest_plasmon_eV": 6.96, "interband_onset_eV": null, "reflectance_percent": {"450 nm": 58, "550 nm": 53, "633 nm": 35, "650 nm": 30}, "permittivity_at_633_nm": {"ε1": 12, "ε2": 6.4}, "dip_in_reflectance": {"wavelength_nm": 700, "reflectance_percent": 22}, "interband_ε2": {"0.5 eV": 2.3, "0.75 eV": 3.2, "1 eV": 8.3, "1.25 eV": 10, "1.5 eV": 7.6, "2 eV": 8.1, "3 eV": 9.6, "5 eV": 4.8}, "colour_CIELAB": {"L*": 77, "a*": -11, "b*": -7, "C*": 13}, "sunlight_absorbed_by_an_opaque_piece_percent": 46, "daylight_through_a_10_nm_film_percent": 22, "absorption_of_a_small_sphere_in_water_um2_per_um3": {"400 to 700 nm": 15, "700 to 1350 nm": 14}, "mean_interband_ε2_from_800_to_2500_nm": 6.7}, "ground_state": {"method": "r²SCAN", "program": "dft", "energy_above_hull_meV_per_atom": 142, "magnetic_order": "none"}, "notes_on_the_results": {"notes": ["The mean ε₁ first rises through zero at 1.65 eV, but with an ε₂ of 5.9 that is too damped to count as a plasmon. The lowest zero that is sharp, or has little loss, is the plasmon at 6.96 eV.", "Up to 8 eV, the mean ε₂ of the transitions between bands has local peaks of 10 at 1.2 eV, 26 at 2.3 eV, 5.1 at 5.2 eV and 2.2 at 7.2 eV. It is already over 1 at 0.3 eV, the lowest energy that is looked at, so no onset is given. A clear window, in which it stays under 1 just above the plasmon, is looked for only where the plasmon lies under 5 eV.", "Between 0.5 and 5 eV, a small sphere of it in water absorbs with its most prominent peak at 4.39 eV, where its cross-section for each volume is 95 μm² per μm³ and ε is −1.6 + 3.9i. The sphere's plasmon needs ε₁ near −3.5 and a small ε₂."]}, "run_times": {"this_property": ["r²SCAN single point with independent-particle optics (5 atoms, 864 k-points, 57 bands, k·p interpolation between the k-points): 20 s on 4 vCPUs (Intel Xeon)."]}}